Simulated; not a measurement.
{"formula": "Li8TaNb7O24", "space_group": "R3", "property": "point defect", "of": {"defect": "O vacancy", "site": ["O", "9b", 0.0225, 0.6721, 0.2174]}, "method": {"name": "HSE06 supercell at one k-point, with the atoms relaxed from where r²SCAN left them after a search in PBEsol, and corrected for its size, with r²SCAN's changes of energy in a larger supercell of 160 atoms", "program": "VASP 6.6.1, with our DFT code for the band gap and the permittivities, and pydefect 0.10.1 for the correction", "known_error": "Seven anion vacancies' levels were 0.5 eV from measured ones on average; those tests had no larger supercell and no relaxation in the hybrid."}, "notes": ["But for a few atoms, the crystal's cell is nearly 4 copies of a smaller one. The smaller cell's bands and phonon branches are folded into this one's zone, so a gap may be direct, or a state or mode lie at Γ, only by that folding.", "An element's sites are numbered in the order in which the structure lists them.", "In such a compound of Nb and Ta, HSE06's gap may be too wide as well as too narrow, and the levels' depths err with it.", "The remaining notes are on the crystal's structure and ground state.", "In a wide-gap oxide of Ti, V, Nb, Ta, Mo or W, the gap in r²SCAN is typically 0 to 15% below the measured edge of absorption, by our tests."], "caution": "Some of these results are doubtful; see the notes after them.", "structure": {"cell": {"a": 10.274, "c": 13.874}, "sites": [["Li", "3a", 0, 0, 0], ["Li", "3a", 0, 0, 0.4978], ["Li", "9b", 0.0001, 0.4999, 0.4984], ["Li", "9b", 0.1666, 0.8326, 0.3323], ["Ta", "3a", 0, 0, 0.7836], ["Nb", "3a", 0, 0, 0.2802], ["Nb", "9b", 0.0021, 0.5017, 0.281], ["Nb", "9b", 0.1666, 0.8334, 0.1135], ["O", "9b", 0.0222, 0.1717, 0.2171], ["O", "9b", 0.022, 0.3508, 0.7168], ["O", "9b", 0.0225, 0.6721, 0.2174], ["O", "9b", 0.0237, 0.8515, 0.7173], ["O", "9b", 0.1494, 0.4777, 0.217], ["O", "9b", 0.1497, 0.6719, 0.7173], ["O", "9b", 0.1616, 0.0185, 0.8834], ["O", "9b", 0.1615, 0.1445, 0.3839]], "relaxed_in": "r²SCAN", "starting_structure": "an ordered model of a disordered alloy, made by putting other elements into a structure from the Materials Project or the Crystallography Open Database and relaxing it with the learned potential PET-OMat"}, "values": {"host_band_gap_eV": 5.13, "stable_charges": [2, 1, 0], "further_charges_may_be_stable": true, "transition_levels": [{"charges": "+2/+1", "above_valence_band_eV": 3.99, "below_conduction_band_eV": 1.14}, {"charges": "+1/0", "above_valence_band_eV": 4.54, "below_conduction_band_eV": 0.59}], "capture_of_a_carrier": {"charge_before": 1, "captures": "hole", "zero_phonon_line_eV": 3.99, "relaxation_energy_eV": 1.1, "mean_phonon_energy_meV": 73, "huang_rhys_factor": 15.0, "classical_barrier_to_nonradiative_capture_eV": 1.91, "emission_peak_if_radiative_eV": 2.89, "emission_width_at_300_K_eV": 0.71}}, "ground_state": {"method": "r²SCAN", "program": "our DFT code", "energy_above_hull_meV_per_atom": 0, "magnetic_order": "none"}, "notes_on_the_results": {"notes": ["Charges from +2 to 0 were calculated, in a supercell of 80 atoms whose images lie 10.3 Å apart. There, at one mean-value k-point, away from Γ, VASP relaxed 18 defect structures with PBEsol, and then, with r²SCAN, the best at each charge that the defect held. A relaxation stops, often at its first step in the second functional, once it is predicted to gain under 4 meV more in the first or 8 meV in the second, and that gain is counted. One that runs out of steps may have up to 50 meV left. The size correction (after Kumagai and Oba) uses a static permittivity of 25 to 40 by axis. Each of three sites of O had its own search through the charges. The numbers here are for the site O3, on which the defect costs least in r²SCAN, to within 0.1 eV, in mid-gap. Of the eight sites that O has, only three were calculated.", "VASP then relaxed the perfect cell and four of the defect's structures in HSE06, on the same lattice. The perfect cell's atoms moved by up to 0.03 Å, which gained 0.15 eV, and the defect's structures were given the same moves beforehand. The valence-band top is the perfect cell's highest level, moved by r²SCAN's step from its k-point to the true top. The gap of 5.13 eV is HSE06's by our DFT code on r²SCAN's structure, plus the 0.09 eV by which relaxing widened it at the cell's k-point. These values leave out spin–orbit coupling, which narrows the ground state's gap by 0.05 eV.", "With r²SCAN, VASP also relaxed the states that are stable or nearly so in a larger supercell, of 160 atoms whose images lie 12.7 Å apart, and corrected them likewise. That changed their energies by +0.06 eV at +2, −0.03 eV at +1 and +0.08 eV at 0. HSE06 wasn't run in that cell, and its energies at those charges are given the same changes.", "As the Fermi level rises through the gap, the defect's charge goes from +2 to +1, then 0. (+2/+1) lies 3.99 eV above the valence-band top and 1.14 eV below the conduction-band bottom. (+1/0) lies 4.54 eV above the valence-band top and 0.59 eV below the conduction-band bottom.", "Counting from the valence-band top, the study from r²SCAN's energies, in HSE06's gap of 5.04 eV on r²SCAN's structure, has (+2/+1) at 3.99 eV; (+1/0) not settled.", "At a charge of +2, its 2 nearest Nb (at first 1.86 to 2.13 Å away) move by 0.2 to 0.5 Å outwards, and its 2 nearest Li (at first 2.07 to 2.25 Å away) move about 0.25 Å outwards. At a charge of +1, with one unpaired electron and 71% of the atoms' spin on one Nb, its 2 nearest Nb (at first 1.86 to 2.13 Å away) move about 0.2 Å outwards, and its 2 nearest Li (at first 2.07 to 2.25 Å away) move about 0.2 Å outwards. At a charge of 0, its 2 nearest Nb (at first 1.86 to 2.13 Å away) move about 0.1 Å outwards, and its 2 nearest Li (at first 2.07 to 2.25 Å away) move about 0.1 Å outwards.", "The defect's own relaxation in HSE06 gained 0.01 eV at +2, 0.01 eV at +1 and 0.05 eV at 0.", "At a charge of +1 the defect can capture a hole from the valence-band top, which frees 3.99 eV. The atoms then move, by 2.5 amu^½ Å in mass-weighted distance, and give 1.10 eV to phonons, so the emission peaks at 2.89 eV. Of that relaxation, 0.38 eV is the correction for the cell's size, mostly for the ions' polarisation beyond it. The motion and its forces are only those within the cell. By the forces that set off that motion, the phonons' mean energy is 73 meV, and so the Huang–Rhys factor is 15. That makes the band 0.67 eV wide at half its height in the cold, and 0.71 eV at 300 K. The two states' parabolas cross 1.9 eV up, which is the classical barrier to capture without light. Any error in HSE06's gap passes into these energies. Stiff modes rule the phonons' mean energy, so the Huang–Rhys factor is a lower bound. In our one test, HSE06 put the emission of C in GaN 0.6 eV too low.", "No run was made at a negative charge, since the search stops where PBEsol shows no level of the defect's own for more electrons, so such a state isn't ruled out.", "The levels on the other sites are only for information, and are from r²SCAN's energies in the first supercell, counted from HSE06's valence-band top. On O6 it costs 0.03 eV more in mid-gap, and has (+2/+1) at 4.09 eV; (+1/0) not settled. On O7 it costs 0.13 eV more in mid-gap, and has (+2/+1) at 4.03 eV; (+1/0) at 4.43 eV. Another site is within 0.1 eV of the cheapest somewhere in the gap, and its donor and acceptor levels may differ from the reported site's by over 0.25 eV, so the real crystal may have both sites' levels. So a lower state on another site may have been missed."]}, "run_times": {"this_property": ["Our DFT code, HSE06 single point with band energies (40 atoms, 3×3×3 k-mesh, bands at 6 k-points): 4.4 min on 16 vCPUs (AMD EPYC).", "Our DFT code, r²SCAN single point with band energies (40 atoms, 54 k-points, bands at 4 k-points): 17 s on 16 vCPUs (AMD EPYC).", "Our DFT code, r²SCAN DFPT Γ-point phonons, permittivity and Born charges with their ground state (40 atoms, 3×3×3 k-mesh, further k-points of its own for the field's response): 2.0 min on 16 vCPUs (AMD EPYC).", "pydefect, finite-size charge corrections, 37 runs: 2 to 6 s each on 4 vCPUs, summing to 1.7 min.", "Its runs, timed or not, include those on the perfect crystal, and the semilocal search for the defect's structures."]}}